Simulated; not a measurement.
{"formula": "Pr4B4O11F2", "space_group": "C2/c", "property": "band gap", "method": {"name": "HSE06, without phonons or spin–orbit coupling", "program": "our DFT code"}, "notes": ["HSE06's band edges were sought on its k-mesh, at points where the ground state's bands lie at or near their edges, and where its own levels pointed to a narrower gap. So a place that symmetry doesn't fix is usually taken from those bands, and is only rough.", "Real 4f levels can lie within the gap, and absorb light below it.", "Coordinates of k are in the reciprocal axes of the conventional cell.", "The remaining notes are on the crystal's structure and ground state.", "Pr is calculated as trivalent, with its 4f electrons held in the core, so their moment and levels are left out. Its PAW file is pslibrary's, regenerated with an added f projector that was set by agreement with VASP.", "Pr's filled 4f level can really lie above the anions' bands, and narrow the gap greatly. Pr₂O₃'s measured optical gap is 3.9 eV (quoted by Boust et al., arXiv:2110.00400), while in our test HSE06 gave 5.3 with Pr's 4f shell frozen."], "structure": {"cell": {"a": 14.004, "b": 4.737, "c": 14.065, "beta": 91.03}, "sites": [["Pr", "8f", 0.058, 0.0269, 0.3708], ["Pr", "8f", 0.2214, 0.0237, 0.128], ["B", "8f", 0.0922, 0.4831, 0.2153], ["B", "8f", 0.0942, 0.4496, 0.528], ["O", "4e", 0, 0.3618, 0.25], ["O", "8f", 0.0806, 0.1648, 0.5376], ["O", "8f", 0.0875, 0.3786, 0.1079], ["O", "8f", 0.0999, 0.2213, 0.7255], ["O", "8f", 0.1121, 0.444, 0.9399], ["O", "8f", 0.1698, 0.3206, 0.2575], ["F", "8f", 0.23, 0.0217, 0.4246]], "relaxed_in": "r²SCAN", "starting_structure": "a calculated one from the Materials Project"}, "values": {"band_gap_eV": 6.77, "gap_type": "indirect", "valence_top_at": "zone-boundary point k = (1, 0, 0)", "conduction_bottom_at": "near k = (0.23, 0.26, 0)", "least_direct_gap_eV": 6.86, "least_direct_gap_at": "near k = (0.55, 0, −0.44)"}, "ground_state": {"method": "r²SCAN", "program": "our DFT code", "energy_above_hull_meV_per_atom": 1, "band_gap_eV": 5.65, "magnetic_order_without_4f_moments": "none"}, "notes_on_the_results": {"on_the_method": {"known_error": "In our tests on 19 crystals other than halides to which it gave over 6 eV, HSE06 missed the measured gap, mostly an edge of absorption, by 0.65 eV on average, and was usually too narrow."}}, "run_times": {"this_property": ["Our DFT code, HSE06 single point with band energies (42 atoms, 15 k-points, bands at 9 k-points): 9.0 min on 16 vCPUs (AMD EPYC)."]}}